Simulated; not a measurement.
{"guest": "O", "face": "RhAl(110)", "about": "O in place of Rh, from the face inwards. That bears on whether it gathers at the face of a growing film of RhAl, or is buried in it. The face was cut from the crystal with a = 2.99 Å, with Al and Rh outermost.", "method": "Plane-wave PAW DFT in VASP 6.6.1, with its usual datasets at 450 eV. rev-vdW-DF2 made the structures, from the proposals of the learned potential PET-MAD. RPBE, BEEF-vdW and r²SCAN+rVV10 are single points on those, with all lengths scaled to each one's own lattice. The face is an ideal one, in a small cell with no other defect, and energies are electronic unless they say otherwise. The slab is Al36Rh36, 10.7 Å thick with its lowest 24 atoms held, in a cell of 0.76 nm² by 24.1 Å. Its k-mesh is 3×3 for structures and 4×4 shifted for energies, which are extrapolated from a Gaussian smearing of 0.2 eV, and have a dipole correction. The slab's runs have no spin, and each state was tested for a magnet from one start in rev-vdW-DF2. Against rev-vdW-DF2's, lengths are +1.1% in RPBE, +0.7% in BEEF-vdW, -0.5% in r²SCAN+rVV10. The guest is counted from H2O less H2, in the gas, and the atom that it replaces from solid Rh, which needn't be in equilibrium with this compound.", "search": "One Rh atom was replaced in each of 3 of its planes. At each site, PET-MAD relaxed 32 starts up to 1.5 Å off the site, and DFT the lowest one or two that stayed within 2.4 Å of it and left the other atoms on theirs. Any structure in which whole planes of the film had slid was set aside, even if lower, since these values are for the unfaulted film. The guest may be lower between the atoms, on top of the face, or where a neighbour has filled the site, none of which is sought here, and nor is any barrier.", "known_errors": ["Our check against measurements, mostly quoted ones, had only lone atoms in pure metals, with no halogen and only two on a lattice site. It added the interstitials' zero-point energies. For the deepest H's energy against the enthalpy of solution in the bulk, in 14 cases (H), rev-vdW-DF2 was off by a mean 0.11 eV (24% of their mean size), and by 21% in the changes between them, which met our mark. The first figure is 42% in RPBE, 52% in BEEF-vdW and 23% in r²SCAN+rVV10. For the face's state against the deepest, beside the enthalpy of segregation, in 15 cases (C, S, Si and H), rev-vdW-DF2 was off by a mean 0.29 eV (23% of their mean size), and by 56% in the changes between them, which missed our mark. The first figure is 25% in RPBE, 25% in BEEF-vdW and 30% in r²SCAN+rVV10. Those on a lattice site were off by 0.70 eV (50%) and 0.75 eV (79%), against measurements that we had marked beforehand as weak.", "In random samples, the differences between a case's states and tops moved by a mean 0.01 eV (1% of their mean size) and at most 0.10 eV, in 174 cases, with two more k-points each way in rev-vdW-DF2. Lone atoms' formation energies then moved by a mean 0.01 eV (1% of their mean size) and at most 0.14 eV, in 171 cases. The Bader charges' grid wasn't tested.", "Our DFT code, a second code with its own datasets, differed on the energies between states and tops by a mean 0.02 eV (1% of their mean size) and at most 0.14 eV, in 122 cases, and in r²SCAN+rVV10 by a mean 0.02 eV (1% of their mean size) and at most 0.15 eV, in 122 cases. It didn't repeat the formation energies.", "On lattice sites, a larger slab moved those differences in rev-vdW-DF2 by a mean 0.11 eV (13% of their mean size) and at most 0.53 eV, in 18 cases, and the formation energies by a mean 0.09 eV (5% of their mean size) and at most 0.59 eV, in 20 cases.", "Between the atoms, a larger slab moved those differences in rev-vdW-DF2 by a mean 0.08 eV (4% of their mean size) and at most 0.37 eV, in 9 cases, and the formation energies by a mean 0.05 eV (4% of their mean size) and at most 0.20 eV, in 9 cases.", "With three times the starts, on the same potential, 1 of 119 states and 1 of 15 tops were new or over 0.05 eV lower."], "sites": [{"site_under_the_outermost_atoms_Å": 0.2, "the_guest_lies": "beside or over the vacancy, rather than in it", "formation_energy_eV": {"rev-vdW-DF2": 1.53, "RPBE": 2.1, "BEEF-vdW": 1.81, "r²SCAN+rVV10": 1.75, "range": "0.57 eV, 32% of their mean size", "signs": "agree"}, "energy_over_that_at_4.3_Å_eV": {"rev-vdW-DF2": -1.16, "RPBE": -1.13, "BEEF-vdW": -1.2, "r²SCAN+rVV10": -1.3, "range": "0.17 eV, 14% of their mean size", "signs": "agree"}, "in_rev-vdW-DF2": {"move_off_the_site_Å": 1.2, "height_over_the_clean_face's_outermost_atoms_Å": 0.03, "nearest_neighbours_Å": {"Al": [1.97, 1.97, 2.07], "Rh": [2.16]}, "bader_charge_e": -1.54, "largest_move_of_a_film_atom_Å": 0.34, "it_and_its_neighbours_Å": "O 0.00 0.00 0.03; Al 1.76 0.87 -0.07; Al -1.93 -0.41 -0.07; Al -0.09 0.25 -2.02; Rh -0.72 2.03 -0.16"}}, {"site_under_the_outermost_atoms_Å": 2.3, "the_guest_lies": "beside or over the vacancy, rather than in it", "formation_energy_eV": {"rev-vdW-DF2": 2.24, "RPBE": 2.77, "BEEF-vdW": 2.53, "r²SCAN+rVV10": 2.55, "range": "0.53 eV, 21% of their mean size", "signs": "agree"}, "energy_over_that_at_4.3_Å_eV": {"rev-vdW-DF2": -0.45, "RPBE": -0.46, "BEEF-vdW": -0.48, "r²SCAN+rVV10": -0.5, "range": "0.05 eV, 11% of their mean size", "signs": "agree"}, "in_rev-vdW-DF2": {"move_off_the_site_Å": 1.11, "height_over_the_clean_face's_outermost_atoms_Å": -2.19, "nearest_neighbours_Å": {"Al": [2.01, 2.02, 2.03, 2.05], "Rh": [2.15]}, "bader_charge_e": -1.61, "largest_move_of_a_film_atom_Å": 0.26, "it_and_its_neighbours_Å": "O 0.00 0.00 -2.19; Al -0.10 0.28 -4.17; Al -1.98 -0.39 -2.18; Al 1.80 0.94 -2.18; Al -0.09 0.23 -0.15; Rh -0.71 2.03 -2.23"}}, {"site_under_the_outermost_atoms_Å": 4.3, "the_guest_lies": "beside or over the vacancy, rather than in it", "formation_energy_eV": {"rev-vdW-DF2": 2.69, "RPBE": 3.23, "BEEF-vdW": 3.01, "r²SCAN+rVV10": 3.05, "range": "0.54 eV, 18% of their mean size", "signs": "agree"}, "in_rev-vdW-DF2": {"move_off_the_site_Å": 1.09, "height_over_the_clean_face's_outermost_atoms_Å": -5.11, "nearest_neighbours_Å": {"Al": [2.02, 2.02, 2.03, 2.03], "Rh": [2.12]}, "bader_charge_e": -1.61, "largest_move_of_a_film_atom_Å": 0.23, "it_and_its_neighbours_Å": "O 0.00 0.00 -5.11; Al 1.21 -1.07 -6.33; Al 0.26 1.59 -6.33; Al -0.68 -1.73 -4.30; Al -1.61 0.93 -4.29; Rh -1.44 -0.51 -6.59"}}], "doubts": ["Some of these results are doubtful; see the notes after them."], "notes_on_the_results": {"doubts": ["The state at 0.2 Å isn't the lowest that was found. A structure with the guest over 2.4 Å from the site lies 0.89 eV lower, in rev-vdW-DF2 on the structures' mesh, and such structures weren't sought for themselves.", "The state at 2.3 Å isn't the lowest that was found. A structure with the guest over 2.4 Å from the site lies 1.17 eV lower, in rev-vdW-DF2 on the structures' mesh, and such structures weren't sought for themselves.", "The state at 4.3 Å may be a magnet, as its test with spin gave no usable energy."]}, "run_times": ["rev-vdW-DF2 single points on a crystal at several volumes in VASP, 2 runs (1 to 2 atoms): 361 to 419 s each on 16 vCPUs (AMD EPYC).", "RPBE single points on a crystal at several volumes in VASP, 2 runs (1 to 2 atoms): 27 to 28 s each on 16 vCPUs (AMD EPYC, Intel Xeon).", "BEEF-vdW single points on a crystal at several volumes in VASP, 2 runs (1 to 2 atoms): 242 to 402 s each on 16 vCPUs (AMD EPYC, Intel Xeon).", "r²SCAN+rVV10 single points on a crystal at several volumes in VASP, 2 runs (1 to 2 atoms): 82 to 111 s each on 16 vCPUs (AMD EPYC).", "a search with the learned potential PET-MAD, 4 runs (72 atoms): 47 to 78 s each on 16 vCPUs (AMD EPYC, Intel Xeon).", "rev-vdW-DF2 relaxation of a slab in VASP, with the learned potential PET-MAD choosing the steps, 9 runs (72 atoms): 607 to 1,335 s each on 16 vCPUs (AMD EPYC, Intel Xeon).", "rev-vdW-DF2 single point on a slab in VASP, with Bader's charges by critic2, 6 runs (72 atoms): 389 to 747 s each on 16 vCPUs (AMD EPYC, Intel Xeon).", "RPBE, BEEF-vdW and r²SCAN+rVV10 single points on a slab in VASP, 4 runs (72 atoms): 3,312 to 5,607 s each on 16 vCPUs (AMD EPYC).", "rev-vdW-DF2 test for spin in VASP, 4 runs (72 atoms): 2,112 to 9,857 s each on 16 vCPUs (AMD EPYC).", "rev-vdW-DF2 relaxation of a molecule, and its single points in four functionals, in VASP, 2 runs (2 to 3 atoms): 132 to 209 s each on 16 vCPUs (AMD EPYC)."]}